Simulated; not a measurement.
{"formula": "CaPd(CO3)2", "space_group": "R-3", "property": "lattice thermal conductivity", "of": {"temperature_K": 600}, "method": {"name": "the phonons' Boltzmann equation with three-phonon, four-phonon and isotope scattering but none by spins, and wave-like tunnelling between branches, on forces from r²SCAN", "program": "The DFT code, phono3py 4.13 and FourPhonon 1.3, with our own scripts for the force constants", "known_error": "In our test of r²SCAN near 300 K on 7 crystals with such strongly damped phonons, it was typically a factor of 1.4 from the measured value, and mostly too low. None of those was a metal or a magnet, or held hydrogen."}, "notes": ["The crystal is taken as perfectly ordered, and any mixing of its elements on one kind of site, as in a solid solution, would usually lower the conductivity, and greatly if their masses differ widely.", "The conductivity is a mean over directions, for the perfect lattice as it is at 0 K, whether or not that survives to this temperature.", "The force constants were fitted to the forces in 70 randomly displaced supercells, with Born charges found by perturbation theory with PBEsol+U, on the crystal as relaxed in that, with a U of 3.5 eV on Pd.", "The forces are those of the antiferromagnetic state that was calculated, at 0 K. Heat that the spins carry is left out, and so is their scattering of phonons. That scattering would lower the lattice's part, above all where the spins are disordered. In our test at 300 K, MnF₂, MnO and MnTe, and NiO and Fe₂O₃ with a U, came out at 0.7 to 1.4 times their measured conductivities, but Cr₂O₃ at 3.4 times.", "The strongest bonds set the cubic forces' share, which says little of a loosely held atom.", "The carriers' medians are weighted by the heat that each mode carries, and that of the free path needn't be the product of the other two. These medians follow whichever modes still carry the heat, so more scattering can raise them.", "Branches are counted from the lowest at each wavevector.", "The phonons' mesh has 1,089 wavevectors, and a listed mode's share of the heat is that of all its equivalent wavevectors together. The modes nearest Γ also stand for the longer waves that the mesh misses, so their shares, and those of the lowest frequencies, depend on the mesh. The four-phonon rates are sampled at random, so the lifetime and share of a mode that is scattered mostly that way can be far off.", "Tunnelling between branches is in the conductivity, and is left out of the shares of the heat and of the medians.", "The heat capacity and the diffusivity too are the vibrations' alone.", "Wavevectors q are in the reciprocal axes of the conventional cell.", "The remaining notes are on the crystal's structure and ground state.", "r²SCAN can choose the wrong magnetic order, or give one to a crystal that really has none."], "caution": "Some of these results are doubtful; see the notes after them.", "structure": {"cell": {"a": 4.931, "c": 16.272}, "sites": [["Ca", "3a", 0, 0, 0], ["Pd", "3b", 0, 0, 0.5], ["C", "6c", 0, 0, 0.245], ["O", "18f", 0.0064, 0.2638, 0.2461]], "relaxed_in": "r²SCAN", "starting_structure": "a calculated one from the Alexandria database"}, "values": {"conductivity_W_per_m_K": 2.7, "conductivity_by_axis_W_per_m_K": {"a": 2.8, "b": 2.8, "c": 2.4}, "isotopically_pure_conductivity_W_per_m_K": 2.7, "conductivity_in_100_nm_grains_W_per_m_K": 2.3, "conductivity_by_axis_within_one_100_nm_grain_W_per_m_K": {"a": 2.4, "b": 2.4, "c": 1.9}, "frequency_below_which_heat_is_carried_in_100_nm_grains_cm-1": {"50%": 71, "90%": 188}, "percent_of_heat_by_the_lowest_three_branches_in_100_nm_grains": 78, "lattice_thermal_diffusivity_mm2_per_s": 0.89, "isochoric_heat_capacity_MJ_per_m3_K": 3.02, "heat_carriers": {"median_free_path_nm": 13, "median_speed_km_per_s": 3.2, "median_lifetime_ps": 3.5, "percent_of_heat_capacity_that_carries_half_the_heat": 0.8}, "frequency_below_which_heat_is_carried_cm-1": {"50%": 65, "90%": 174}, "percent_of_heat_by_frequency_cm-1": {"0 to 25": 5, "25 to 50": 32, "50 to 75": 24, "75 to 100": 17, "100 to 125": 6, "125 to 150": 4, "150 to 175": 4, "175 to 200": 3, "200 to 225": 2, "over 225": 5}, "percent_of_heat_by_branch": {"1": 24, "2": 30, "3": 28, "4": 3, "5": 1, "6": 2, "7 to 30": 12}, "modes_that_carry_the_most_heat": [{"branch": 3, "at": "q = (1/11, 0, 0)", "equivalent_wavevectors": 6, "frequency_cm-1": 49, "speed_km_per_s": 6.8, "lifetime_ps": 8.1, "percent_of_heat": 6.1}, {"branch": 2, "at": "q = (1/11, 0, 0)", "equivalent_wavevectors": 6, "frequency_cm-1": 26, "speed_km_per_s": 4.2, "lifetime_ps": 18, "percent_of_heat": 5.2}, {"branch": 3, "at": "q = (0, 0, 1/3)", "equivalent_wavevectors": 2, "frequency_cm-1": 35, "speed_km_per_s": 5.0, "lifetime_ps": 28, "percent_of_heat": 4.0}, {"branch": 3, "at": "q = (0, 1/11, 1/3)", "equivalent_wavevectors": 6, "frequency_cm-1": 55, "speed_km_per_s": 5.4, "lifetime_ps": 6.6, "percent_of_heat": 2.7}, {"branch": 3, "at": "q = (1/11, 0, 1/3)", "equivalent_wavevectors": 6, "frequency_cm-1": 66, "speed_km_per_s": 6.3, "lifetime_ps": 4.1, "percent_of_heat": 2.3}, {"branch": 2, "at": "q = (1/11, 0, 1/3)", "equivalent_wavevectors": 6, "frequency_cm-1": 26, "speed_km_per_s": 2.9, "lifetime_ps": 20, "percent_of_heat": 2.2}, {"branch": 1, "at": "q = (1/11, 0, 0)", "equivalent_wavevectors": 6, "frequency_cm-1": 21, "speed_km_per_s": 3.6, "lifetime_ps": 9.7, "percent_of_heat": 2.0}, {"branch": 1, "at": "q = (0, 1/11, 1/3)", "equivalent_wavevectors": 6, "frequency_cm-1": 29, "speed_km_per_s": 3.5, "lifetime_ps": 10, "percent_of_heat": 1.7}], "heat_capacity_weighted_anharmonic_linewidth_percent_of_frequency": 4.5, "that_linewidth_without_four_phonon_scattering_percent": 2.4, "cubic_forces_at_classical_thermal_displacements_percent_of_harmonic": 20, "four_phonon_percent_of_heat_carrying_phonons_scattering": 26, "tunnelling_percent_of_conductivity": 17}, "ground_state": {"method": "r²SCAN", "program": "dft", "energy_above_hull_meV_per_atom": 45, "magnetic_order": "antiferromagnetic", "kind_of_order_is_decided_in_this_method": false}, "notes_on_the_results": {"notes": ["The conductivity would be 48% higher without four-phonon scattering, and unchanged in the relaxation-time approximation.", "Our own correction for the longest sound waves, which phono3py's mesh samples poorly, gives 11% of the conductivity.", "The grains' walls are taken to scatter every phonon. The conductivity in grains includes 0.46 W/(m K) of tunnelling, which was calculated again with the walls' scattering added to the modes' widths. The values by axis within one grain include tunnelling.", "Tunnelling isn't calculated again for the mean values without four-phonon scattering and with one isotope of each element, but is held at 0.46 W/(m K).", "By the fitted force constants, the lowest optical mode at Γ is 135 cm⁻¹, with 71% of its kinetic energy on O and 20% on Ca; and the lowest mode of the waves that double the cell, at q = (0, 1/2, 1), is 75 cm⁻¹, with 56% of its kinetic energy on Pd, 23% on O and 18% on Ca. A mode can be low because its atoms are heavy, so these shares needn't show which atom is held most loosely.", "At 600 K its phonons are strongly damped. Heat then also shifts their frequencies, which is left out, and can change the value by a third or more.", "A separate calculation of its harmonic spectrum, by frozen waves, found no imaginary mode at its own wavevectors.", "The remaining notes are on the crystal's structure and ground state.", "The magnetic order is undecided, since the lowest states are too close to rank with confidence.", "The gap depends on the order: in r²SCAN and on the same k-points, another state, with a net moment of 2.0 μB per formula unit, has a gap that is 0.11 eV narrower.", "Without a U, the gap in r²SCAN of a compound with moments on an open d shell can be several times too narrow."]}, "run_times": {"this_property": ["Drawing of randomly displaced supercells: 2 s on 4 vCPUs (AMD EPYC).", "r²SCAN single point, 74 runs (spin-polarised): from 11 s (60 atoms, 2×2×2 k-mesh) to 47 s (100 atoms, 12 k-points) on 16 vCPUs (AMD EPYC), summing to 35 min.", "PBEsol+U single point (20 atoms, 49 k-points, spin-polarised): 10 s on 4 vCPUs (AMD EPYC).", "PBEsol+U single point (20 atoms, 242 k-points, spin-polarised): 11 s on 16 vCPUs (AMD EPYC).", "PBEsol+U relaxation (20 atoms, 49 k-points, spin-polarised, 6 steps): 9 s on 16 vCPUs (AMD EPYC).", "PBEsol+U single point with band energies, 2 runs (20 atoms, 242 k-points, spin-polarised): 16 s (bands at 38 k-points) and 19 s (bands at 70 k-points) on 16 vCPUs (AMD EPYC).", "PBEsol+U DFPT permittivity and Born charges with their ground state (20 atoms, 98 k-points, further k-points of its own for the field's response, spin-polarised): 25 s on 16 vCPUs (AMD EPYC).", "phono3py and FourPhonon, phonon Boltzmann transport with three-phonon scattering and randomly sampled four-phonon processes, after a fit of force constants to given forces (10 atoms, 1,089 three-phonon q-points): 3.5 min on 16 vCPUs (Intel Xeon).", "Together these used 11 vCPU-hours."]}}